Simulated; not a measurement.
{"material": "amorphous Y₅₀Ti₂₆Al₂₄ oxide", "family": "amorphous high-κ oxides", "design": {"base": "Y", "second": "Al", "second_percent": 24, "third": "Ti", "third_percent": 26, "fourth": null, "fourth_percent": 0, "nitrogen": 0}, "nominal_atomic_percent": {"Al": 9.13, "O": 61.98, "Ti": 9.89, "Y": 19.01}, "method": "The learned potential PET-MAD-S 1.6 cooled 6 melts of about 100 atoms (starting temperature 3400 to 4300 K) at 76 to 94 K/ps, with its pressure corrected to DFT's, to 45% of their starting temperature, and then to 300 K in a few ps. r²SCAN+rVV10 then relaxed each glass's atoms and volume at 0 K. Springs kept the hot anions from pairing. So fast a quench leaves more disorder than a real glass has, and the composition may really crystallise or unmix. VASP then calculated the cells in r²SCAN+rVV10 at one k-point, without spin. A cell counts as relaxed if no force is over 0.15 eV/Å. A learned potential proposes how the ions follow a strain or a field, and directions in which it slides are pinned. That can leave one cell's modulus a fifth too high. The moduli are Voigt's averages, an upper bound. Neighbours are counted within 1.32 times the cation's usual distance to its three nearest anions, and their means are over the cations. The mean bond length averages each kind of bond's median. The formation energy is from the elements' crystals and molecules, whose runs had their own cutoff and k-meshes, with no correction. The electrons' responses are plain r²SCAN's. The spectrum is of independent electrons on a finer mesh, with the empty bands raised by HSE06's shift. Tauc's line is fitted where α is 30,000 to 200,000 per cm, and no gap is given where it ends well below the cells' lowest transitions. The index is at 633 nm, from ε∞ in a finite field, with that spectrum's dispersion.", "check_against_measurements": {"summary": "Against measurements on dense films and bulk glasses of oxides and oxynitrides, this method's mean error, and its root-mean-square error in a change, were: density 1% low and 5% (45 cases); Young's modulus 18% low and 21% (29 cases); index 1% high and 3% (34 cases); dielectric constant κ 3% low and 37% (76 cases); Tauc gap 13% low and 23% (31 cases, and 1 with no value). Over amorphous materials of all sorts, they were 1% high and 2% for 50 bond lengths, and 1% high and 13% for 53 coordination numbers. No formation energy or thermal conductivity was compared.", "properties": {"density": {"bar": "met", "least_change_taken_as_resolved": "12%"}, "Young's modulus": {"bar": "missed, with an error in a change of 21% (23% among films), against a bar of 11% and 64% for predicting no change", "least_change_taken_as_resolved": "26%"}, "refractive index": {"bar": "missed, with an error in a change of 4.1% among films, against a bar of 3.5% and 19% for predicting no change", "least_change_taken_as_resolved": "7%"}, "dielectric constant κ": {"bar": "missed, with an error in a change of 37% (45% among films), against a bar of 15% and 90% for predicting no change", "least_change_taken_as_resolved": "57%"}, "Tauc gap": {"bar": "missed, with an error in a change of 23%, against a bar of 9% and 39% for predicting no change", "least_change_taken_as_resolved": "26%"}, "mean bond length": {"bar": "missed, with an error in a change of 2.7% among films, against a bar of 2% and 22% for predicting no change", "least_change_taken_as_resolved": "4%"}, "mean coordination number": {"bar": "missed, with an error in a change of 13% (15% among films), against a bar of 10% and 69% for predicting no change", "least_change_taken_as_resolved": "17%"}}}, "density_g_per_cm3": {"mean": 4.505, "standard_error": 0.036, "cells": 6}, "youngs_modulus_gpa": {"mean": 119.928, "standard_error": 5.041, "cells": 6}, "refractive_index": {"mean": 2.009, "standard_error": 0.011, "cells": 4}, "static_dielectric_constant": {"mean": 18.4, "standard_error": 1.673, "cells": 4}, "tauc_gap_ev": {"mean": 4.527, "standard_error": 0.106, "cells": 4}, "mean_coordination": {"mean": 5.86, "standard_error": 0.075, "cells": 6}, "mean_bond_length_angstrom": {"mean": 2.12, "standard_error": 0.004, "cells": 6}, "formation_energy_ev_per_atom": {"mean": -3.6, "standard_error": 0.005, "cells": 6}, "reuss_lower_bound_on_youngs_modulus_gpa": 108.677, "neighbours": {"Al": {"O": {"number": 4.444, "median_distance_angstrom": 1.797}}, "O": {"Al": {"number": 0.645, "median_distance_angstrom": 1.797}, "Ti": {"number": 0.86, "median_distance_angstrom": 1.915}, "Y": {"number": 2.086, "median_distance_angstrom": 2.305}}, "Ti": {"O": {"number": 5.333, "median_distance_angstrom": 1.915}}, "Y": {"O": {"number": 6.807, "median_distance_angstrom": 2.305}}}, "spectrum": {"note": "Near and below the gap it includes the defect states that so fast a quench leaves.", "photon_energy_ev": [3.5, 4.0, 4.5, 5.0, 5.5, 6.0, 6.5, 7.0, 7.5], "epsilon_2": [0.0, 0.0, 0.024, 0.31, 1.176, 2.251, 2.584, 2.784, 3.261]}, "notes_on_the_results": {"remarks": ["HSE06's highest filled and lowest empty levels at Γ, which may be a defect's, lie 4.40, 4.44, 4.74, 4.68 eV apart in the cells. It puts the six levels on each side of the gap 1.24 eV further apart, on average, than r²SCAN does.", "Tauc's line is fitted to the cells' mean r²SCAN spectrum of independent electrons, raised by that much, where α is 30,000 to 200,000 cm⁻¹. α first reaches 10,000 cm⁻¹ at 4.80 eV and 100,000 cm⁻¹ at 5.35 eV.", "The cells' own indices are 1.989, 2.025, 1.990, 2.032, and those cells' mean density is 4.483 g/cm³."]}, "run_times": ["melt and quench on the learned potential PET-MAD-S 1.6 (with VASP's single points, to correct its pressure), 6 runs (100 atoms): 7,088 to 8,161 s each on 4 vCPUs (AMD EPYC).", "r²SCAN+rVV10 relaxation in VASP, 6 runs (100 atoms): 409 to 1,080 s each on 16 vCPUs (AMD EPYC).", "r²SCAN response to a field in VASP, 4 runs (100 atoms): 2,130 to 3,448 s each on 16 vCPUs (AMD EPYC).", "r²SCAN+rVV10 force constants in VASP, 4 runs (100 atoms): 585 to 1,401 s each on 16 vCPUs (AMD EPYC).", "r²SCAN+rVV10 elastic constants in VASP, 6 runs (100 atoms): 921 to 1,778 s each on 16 vCPUs (AMD EPYC).", "HSE06 levels in VASP, 4 runs (100 atoms): 233 to 417 s each on 16 vCPUs (AMD EPYC, Intel Xeon).", "r²SCAN optical spectrum in VASP, 4 runs (100 atoms): 675 to 1,312 s each on 16 vCPUs (AMD EPYC, Intel Xeon)."]}